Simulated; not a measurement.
{"formula": "Sr4GaSn", "space_group": "C2/c", "property": "Mössbauer parameters", "of": {"nucleus": "119Sn"}, "method": {"name": "r²SCAN", "program": "dft", "known_error": "In our tests its isomer shifts missed 27 measured ones by 0.12 mm/s on average, and its splittings were typically a quarter off, and too large for tin(II)."}, "notes": ["The parameters are for atoms at rest. Velocities are for the γ ray of 23.87 keV. The splitting has the sign of eQVzz, for the excited level's tabulated quadrupole moment Q of −132 mb (Stone, IAEA, INDC(NDS)-0833, 2021).", "The isomer shift is against CaSnO₃ or SnO₂, from the density at the nucleus by a straight line that is fitted to the measured shifts of 27 sites. How well it ranks similar crystals hasn't been tested.", "Spin–orbit coupling is left out, which can move the gradients at and beside Sn. In our tests it moved some heavy elements' by next to nothing, and Bi's in Bi₂Se₃ by over half."], "structure": {"cell": {"a": 10.466, "b": 15.04, "c": 7.245, "beta": 121.54}, "sites": [["Sr", "8f", 0.1222, 0.1726, 0.0796], ["Sr", "8f", 0.2029, 0.4448, 0.2696], ["Ga", "4e", 0, 0.0105, 0.25], ["Sn", "4e", 0, 0.6394, 0.25]], "relaxed_in": "r²SCAN", "starting_structure": "a calculated one from the Alexandria database"}, "values": {"sites": {"Sn": {"isomer_shift_mm_per_s": 1.92, "quadrupole_splitting_mm_per_s": -1.11, "Vzz_1e21_V_per_m2": 13.1, "asymmetry": 0.36, "Vzz_axis": "at 57° to its shortest bond (to Sr)"}}}, "ground_state": {"method": "r²SCAN", "program": "dft", "energy_above_hull_meV_per_atom": 67, "magnetic_order": "none"}, "notes_on_the_results": {"notes": ["By Löwdin's projections, Sn's valence shell holds 1.37 s and 3.42 p electrons, of which the p orbital along the axis of Vzz holds 1.06 electrons, and the two across it 1.18 each on average. These counts move charge from anions to cations, so they compare only between sites with like neighbours, and to about 0.03 electron. In our tests an imbalance of under 0.2 electron followed the gradient poorly. In a few test crystals an s electron was worth about +3.6 mm/s of shift, and a p electron −0.4."]}, "run_times": {"this_property": ["r²SCAN single point with electric field gradients, 2 runs (12 atoms): 18 s (192 k-points) and 33 s (420 k-points) on 16 vCPUs (AMD EPYC).", "r²SCAN single point (12 atoms, 192 k-points): 28 s on 16 vCPUs (AMD EPYC).", "Together these used 21 vCPU-minutes."]}}